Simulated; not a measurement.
{"formula": "SrMgRhGe2", "space_group": "I-4m2", "property": "orbital make-up of the electronic states", "method": {"name": "r²SCAN, with Löwdin's projections of the states", "program": "our DFT code", "known_error": "In our tests on 61 crystals, our DFT code and VASP agreed within 0.05 eV on a centre and 1 point on a share nine times in ten, but another choice of orbitals often changes a share by 10 to 60% of itself, and typically moves a centre by 0.1 eV, or by 0.3 for an early metal's d and 0.7 for a metal's p."}, "notes": ["Our DFT code projects the states on free atoms' orbitals, made orthogonal by Löwdin's method, and our own script averages over energy, so counts and shares are approximate.", "A shell's centre is the mean energy of the middle 80% of its filled states, over all its element's atoms, and its marks are the means around their 10% and 90% points. Its count includes its share of the bonds, so a formally empty shell has one too.", "Energies are from the Fermi level, and states are counted down to −12 eV, or −17 for Ge 4s and Ge 4p. A shell may have gaps between its marks, so its centre is a mean and needn't be a level. Weight in a distant band can pull a mark far out, and the centre too.", "Densities of states are of both spins, and are converged to about 5%, except beside narrow peaks and in dips. Those at the Fermi level are averaged over about 0.1 eV, so beside a steep edge they take in its tail.", "The rest of the states lies in shells that aren't named, such as most elements' outer s, or in no orbital, as between the atoms. Most metals' empty p shells aren't projected on, so their neighbours' counts and shares take in part of that weight.", "The empty d shell of Sr is projected on for the shares, and not for the counts.", "The d shell of Sr is wide enough to take in part of the neighbours' states, so its weight at the Fermi level can be too high."], "values": {"filled_shells": {"Rh 4d": {"electrons_per_atom": 8.5, "centre_eV": -2.15, "lower_mark_eV": -3.6, "upper_mark_eV": -0.7}, "Ge 4s": {"electrons_per_atom": 1.6, "centre_eV": -8.66, "lower_mark_eV": -9.9, "upper_mark_eV": -4.5}, "Ge 4p": {"electrons_per_atom": 3.5, "centre_eV": -2.56, "lower_mark_eV": -4.9, "upper_mark_eV": -0.5}}, "states_at_the_fermi_level_per_eV_per_atom": 0.65, "mean_states_per_eV_per_atom_in_ranges_from_the_fermi_level": {"−1.5 to 0 eV": 0.68, "−0.3 to 0 eV": 0.63, "0 to 0.3 eV": 0.56, "0 to 1.5 eV": 0.32}, "shares_at_the_fermi_level_percent": {"Ge 4p": 38, "Rh 4d": 36, "Sr 4d": 17, "Ge 4s": 3, "the rest": 7}, "states_at_the_fermi_level_per_eV_per_atom_of_its_element": {"Sr 4d": 0.54, "Rh 4d": 1.17, "Ge 4s": 0.048, "Ge 4p": 0.61}}, "structure": {"cell": {"a": 4.256, "c": 11.215}, "sites": [["Sr", "2a", 0, 0, 0], ["Mg", "2c", 0, 0.5, 0.25], ["Rh", "2d", 0, 0.5, 0.75], ["Ge", "4e", 0, 0, 0.3824]], "relaxed_in": "r²SCAN", "starting_structure": "a calculated one from the Open Quantum Materials Database"}, "ground_state": {"method": "r²SCAN", "program": "our DFT code", "energy_above_hull_meV_per_atom": 115, "magnetic_order": "none"}, "notes_on_the_results": {"notes": ["Within 1.5 eV of the Fermi level the density of states, per eV and atom and averaged over about 0.1 eV, is highest (0.91) at −1.10 eV. It stays above half of that from −1.43 to +0.23 eV. Within 1.5 eV of the Fermi level it is lowest (0.21) at the upper end of that range."]}, "run_times": {"this_property": ["Our DFT code, r²SCAN single point with density of states, 2 runs (5 atoms, 9×9×9 k-mesh, 17×17×17 k-mesh for the density of states): 80 to 82 s each on 4 vCPUs (Intel Xeon).", "Of these, the runs added for the analysis of the shells (methods run: r²SCAN) used 5.3 vCPU-minutes.", "Of these, the runs added for the analysis of the Fermi level (methods run: r²SCAN) used 5.5 vCPU-minutes.", "A calculation may also rest on runs that weren't added for it."]}}